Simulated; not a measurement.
{"formula": "Co2Ni3Pt2", "space_group": "C2/m", "property": "relaxed structure and formation energy", "method": {"name": "r²SCAN", "program": "dft", "known_error": "On magnetic metals in our tests, it missed measured formation enthalpies by 0.08 eV per atom and volumes by 2% on average. Its competing phases and elements may have used any of our builds. Put on one zero, their energies agreed within 0.13 meV per atom in nine of ten, but about one magnetic run in fifty ended in another state."}, "notes": ["A learned potential took the relaxation's first steps, and DFT finished it. No distortion of lower symmetry was looked for, except any that an order of spins or orbitals brings, so the crystal may be unstable against one.", "The values with spin–orbit coupling rest on a further run, with no atom moved and the spins started along c. All the others leave it out.", "The hull is built from a list of measured and predicted phases of these elements, in the same method. Most of those were relaxed by a learned potential and then loosely by DFT, which in a few left the potential's cell as it was.", "In our tests the cohesive energies of 22 transition metals missed by 0.4 eV per atom on average, and a compound carries its elements' errors in proportion.", "The states at the Fermi level are averaged over about 0.1 eV.", "A label such as Ni1 counts that element's sites, in the structure's order.", "The formation energy is relative to ferromagnetic fcc Co (lower in r²SCAN than its usual form), ferromagnetic fcc Ni and fcc Pt.", "Our list of phases has no other structure of this formula, so none was compared.", "r²SCAN puts the magnetic metals Cr, Fe and Co too low in energy beside many of their compounds, so one that has been made can seem unstable, most of all where that element is among its competing phases. In our tests, the formation energies of CoSb, Co₂P, Zr₂Co, HfCo₂, FeGe, FeSi and Cr₃Si lay about 0.1 to 0.2 eV per atom above measured ones, but those of Pt's alloys with Cr or Fe (CrPt₃, FePt, FePt₃ and Fe₃Pt) lay about as far below.", "r²SCAN can give a metal moments that are too large, or that the real one lacks, and can choose the wrong order."], "values": {"formation_energy_eV_per_atom": -0.092, "energy_above_hull_meV_per_atom": 20, "cohesive_energy_eV_per_atom": 5.06, "band_gap_eV": 0.0, "states_at_fermi_level_per_eV_per_atom": 0.73, "unenhanced_sommerfeld_coefficient_mJ_per_K2_per_mol_of_atoms": 1.73, "density_g_per_cm3": 13.35, "volume_Å3_per_atom": 12.15, "magnetic_order": "ferromagnetic", "kind_of_order_is_decided_in_this_method": true, "net_moment_μB_per_formula_unit": 6.97, "formation_energy_with_spin_orbit_eV_per_atom": -0.088, "band_gap_with_spin_orbit_eV": 0.0, "states_at_fermi_level_with_spin_orbit_per_eV_per_atom": 0.8, "dimensions_of_bonding": 3, "is_polar": false, "nearest_neighbours_Å": {"Co–Co": 2.5, "Ni–Pt": 2.53, "Ni–Ni": 2.56}, "neighbours": {"Co": "3 Co (2 at 2.50 and 1 at 2.67 Å), 4 Ni (1 at 2.55, 2 at 2.58 and 1 at 2.60 Å) and 5 Pt (1 at 2.55, 2 at 2.62 and 2 at 2.64 Å) [cuboctahedron]", "Ni1": "6 Ni (4 at 2.56 and 2 at 2.60 Å), 4 Pt at 2.57 Å and 2 Co at 2.60 Å [cuboctahedron]", "Ni2": "4 Pt (1 at 2.53 and 3 at 2.55 Å), 3 Co (1 at 2.55 and 2 at 2.58 Å) and 5 Ni (2 at 2.56, 1 at 2.60 and 2 at 2.63 Å) [cuboctahedron]", "Pt": "6 Ni (1 at 2.53, 3 at 2.55 and 2 at 2.57 Å), 5 Co (1 at 2.55, 2 at 2.62 and 2 at 2.64 Å) and 1 Pt at 2.68 Å [cuboctahedron]"}, "lowest_mixture_of_other_formulas": [{"formula": "Co2NiPt", "space_group": "Cmcm", "share_of_atoms": 0.571, "formation_energy_eV_per_atom": -0.117, "structure_is_from": "our own calculations"}, {"formula": "Ni3Pt", "space_group": "Pm-3m", "share_of_atoms": 0.286, "formation_energy_eV_per_atom": -0.09, "structure_is_from": "the Materials Project"}, {"formula": "NiPt", "space_group": "P4/mmm", "share_of_atoms": 0.143, "formation_energy_eV_per_atom": -0.132, "structure_is_from": "the Materials Project"}], "energy_above_that_mixture_meV_per_atom": 20}, "structure": {"cell": {"a": 8.092, "b": 3.654, "c": 5.832, "beta": 99.35}, "sites": [["Co", "4i", 0.149, 0, 0.4303], ["Ni", "2a", 0, 0, 0], ["Ni", "4i", 0.2878, 0, 0.855], ["Pt", "4i", 0.4267, 0, 0.2771]], "relaxed_in": "r²SCAN", "before_relaxation": {"source": "a calculated one from the Alexandria database", "space_group": "C2/m", "cell": {"a": 8.23, "b": 3.648, "c": 5.866, "beta": 98.75}, "sites": [["Co", "4i", 0.1482, 0, 0.4288], ["Ni", "2a", 0, 0, 0], ["Ni", "4i", 0.2886, 0, 0.8548], ["Pt", "4i", 0.4255, 0, 0.2796]]}}, "notes_on_the_results": {"notes": ["The relaxed crystal is itself among the listed phases, one from Alexandria."]}, "run_times": {"relaxation_and_ground_state": ["The learned potential PET-OMat, first guess at the structure, which DFT may not use (7 atoms): 10 s on 4 vCPUs (AMD EPYC).", "r²SCAN single point, 2 runs (7 atoms): 12 s (108 k-points, spin-polarised) and 15 s (576 k-points, light settings) on 4 vCPUs (AMD EPYC).", "r²SCAN single point, 30 runs (spin-polarised): from 10 s (7 atoms, 576 k-points, light settings) to 73 s (28 atoms, 200 k-points, light settings) on 16 vCPUs, summing to 12 min.", "r²SCAN relaxation, 5 runs (spin-polarised): from 17 s (7 atoms, 480 k-points, 6 steps) to 37 s (14 atoms, 240 k-points, 6 steps) on 16 vCPUs (AMD EPYC), summing to 2.2 min.", "r²SCAN single point (7 atoms, 576 k-points, spin-polarised, light settings): 2.6 min on 16 vCPUs (AMD EPYC).", "r²SCAN single point with band energies, 2 runs (7 atoms, 1,176 k-points, bands at 355 k-points, spin-polarised): 27 to 32 s each on 16 vCPUs (AMD EPYC).", "r²SCAN single point with density of states (7 atoms, 240 k-points, 1,920-point k-mesh for the density of states, spin-polarised): 14 s on 16 vCPUs (AMD EPYC).", "r²SCAN+SOC single point with density of states (7 atoms, 240 k-points, 1,920-point k-mesh for the density of states): 52 s on 16 vCPUs (AMD EPYC).", "Together these used 5.0 vCPU-hours."]}}